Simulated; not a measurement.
{"formula": "FeRh9Ir2", "space_group": "P4/mmm", "property": "magnetocrystalline anisotropy and orbital moments", "method": {"name": "r²SCAN with spin–orbit coupling, in the projected form, by second variation, summed by tetrahedra", "program": "dft", "known_error": "On 20 ferromagnetic metals in our tests, given their measured structures and orders, it had the measured easy direction for 16 and the anisotropy constant within a factor of two for 10, but another order can reverse its sign. r²SCAN has no unique form for spins that can tilt. On 60 random magnets with small cells, in the DFT code but with smearing, older PAW data and coarser k-meshes, the spin–orbit part in its multicollinear form, which we trust less, differed from the projected form's by a median of 21%, and had the other sign for 6. In the projected form, second variation came within 10% of self-consistent runs for 56 of the 58 of those that had both."}, "notes": ["In the calculated order, spins are opposed in half of the Fe–Fe pairs at 3.80 Å and in all at 5.37 Å. The real crystal's pattern can be another.", "With so heavy an element, second variation can be a third off a self-consistent result.", "The anisotropy is for 0 K, and includes the dipolar energy. We haven't tested the orbital moments against measurements.", "An element's sites are numbered as they come in the structure.", "The remaining notes are on the crystal's structure and ground state.", "r²SCAN puts the magnetic metals Cr, Fe and Co too low in energy beside many of their compounds, so one that has been made can seem unstable, most of all where that element is among its competing phases.", "r²SCAN can give a metal moments that are too large, or that the real one lacks, and can choose the wrong order."], "structure": {"cell": {"a": 3.798, "c": 11.402}, "sites": [["Fe", "1a", 0, 0, 0], ["Rh", "1c", 0.5, 0.5, 0], ["Rh", "2e", 0, 0.5, 0.5], ["Rh", "2h", 0.5, 0.5, 0.3334], ["Rh", "4i", 0, 0.5, 0.1655], ["Ir", "2g", 0, 0, 0.332]], "relaxed_in": "r²SCAN", "starting_structure": "a calculated one from the Alexandria database"}, "values": {"anisotropy_constant_MJ_per_m3": 0.69, "anisotropy_energy_meV_per_magnetic_atom": 0.71, "easy_axis": "a", "hard_axis": "c", "direction_is_clear_of_the_k_point_error": true, "orbital_moments_μB": {"spins along a": {"Fe": 0.055, "Rh2": 0.016, "Rh4": 0.002}, "spins along b": {"Fe": 0.057, "Rh2": 0.019, "Rh4": -0.003}}}, "ground_state": {"method": "r²SCAN", "program": "dft", "energy_above_hull_meV_per_atom": 24, "magnetic_order": "antiferromagnetic"}, "notes_on_the_results": {"notes": ["Spin–orbit coupling is added to the collinear state by second variation. In r²SCAN the spin moments within atomic spheres are Fe ±3.37; Rh2 ±0.12 and 0.00; Rh4 ±0.05 and 0.00 μB.", "The easiest direction is a. Spins along b cost 0.71 meV per magnetic atom more, and along c, the hardest, 0.85. The barrier between the first two is K = 0.69 MJ/m³, to within about 0.05 from the k-points and how they are summed. The order has less symmetry than the crystal, and this is for the domain whose spins are reversed by the shortest step along b and kept by that along a.", "In meV per magnetic atom, the energy along b less that along a is made of +0.60 from spin–orbit coupling in second variation with smearing, +0.05 from removing the smearing and +0.06 from the dipolar fields between the atoms (without a sample's shape). Half the change in each element's spin–orbit energy is Fe −0.05, Rh +0.44, Ir +0.15. That splits what two elements cause together equally between them, and would add up to the first part if second order were exact.", "Orbital moments are means over a site's atoms, projected on orthogonalised (Löwdin) atomic orbitals, in second variation, and positive where parallel to the atom's spin.", "The dipolar part is summed over the spin density of the run without spin–orbit coupling. It leaves out each atom's field on itself, taking an atom to be all the points that lie nearest to it.", "In its projected form, r²SCAN sees the spin density only along the direction that is being tested, so a tilt of the spins away from that direction has no exchange field.", "The finest k-mesh has 4,374 points. The directions' energies are summed on it by tetrahedra, which have no smearing but converge more slowly with the k-mesh. The density, the spin and orbital moments and the elements' shares have a Gaussian smearing of 0.1 eV. The PAW data and the cutoff, of 627 eV, are the defaults of the DFT code."]}, "run_times": {"this_property": ["r²SCAN single point (24 atoms, 162 k-points, spin-polarised): 45 s on 16 vCPUs (Intel Xeon).", "NumPy and SciPy, dipolar sum over the spin density: 12 s on 16 vCPUs (Intel Xeon).", "r²SCAN single point with force-theorem magnetic anisotropy, continued from the converged state, 2 runs (24 atoms, 162 k-points, spin-polarised): 19 min (1,296-point k-mesh for the non-self-consistent bands) and 26 min (4,374-point k-mesh for the non-self-consistent bands) on 16 vCPUs (Intel Xeon).", "Together these used 12 vCPU-hours."]}}